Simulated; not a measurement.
{"formula": "Hf3Zr3MnSb2", "space_group": "P-62m", "property": "orbital make-up of the electronic states", "method": {"name": "r²SCAN, with Löwdin's projections of the states", "program": "our DFT code", "known_error": "In our tests on 61 crystals, our DFT code and VASP agreed within 0.05 eV on a centre and 1 point on a share nine times in ten, but another choice of orbitals often changes a share by 10 to 60% of itself, and typically moves a centre by 0.1 eV, or by 0.3 for an early metal's d and 0.7 for a metal's p."}, "notes": ["Our DFT code projects the states on free atoms' orbitals, made orthogonal by Löwdin's method, and our own script averages over energy, so counts and shares are approximate.", "A shell's centre is the mean energy of the middle 80% of its filled states, over all its element's atoms, and its marks are the means around their 10% and 90% points. Its count includes its share of the bonds, so a formally empty shell has one too.", "Energies are from the Fermi level, and states are counted down to −12 eV, or −17 for Hf 5d, Zr 4d, Sb 5s and Sb 5p. A shell may have gaps between its marks, so its centre is a mean and needn't be a level. Weight in a distant band can pull a mark far out, and the centre too.", "Densities of states are of both spins, and are converged to about 5%, except beside narrow peaks and in dips. Those at the Fermi level are averaged over about 0.1 eV, so beside a steep edge they take in its tail.", "The rest of the states lies in shells that aren't named, such as most elements' outer s, or in no orbital, as between the atoms. Most metals' empty p shells aren't projected on, so their neighbours' counts and shares take in part of that weight.", "These states are calculated without spin–orbit coupling, which would split Hf 5d and Sb 5p.", "The remaining notes are on the crystal's structure and ground state.", "r²SCAN can give a metal moments that are too large, or that the real one lacks, and can choose the wrong order."], "values": {"filled_shells": {"Hf 5d": {"electrons_per_atom": 3.1, "centre_eV": -1.78, "lower_mark_eV": -4.2, "upper_mark_eV": -0.4}, "Zr 4d": {"electrons_per_atom": 3.2, "centre_eV": -1.79, "lower_mark_eV": -5.0, "upper_mark_eV": -0.4}, "Mn 3d": {"electrons_per_atom": 5.7, "centre_eV": -2.48, "lower_mark_eV": -3.3, "upper_mark_eV": -0.8}, "Sb 5s": {"electrons_per_atom": 1.4, "centre_eV": -10.37, "lower_mark_eV": -11.0, "upper_mark_eV": -8.0}, "Sb 5p": {"electrons_per_atom": 3.7, "centre_eV": -3.71, "lower_mark_eV": -5.3, "upper_mark_eV": -1.6}}, "states_at_the_fermi_level_per_eV_per_atom": 0.44, "mean_states_per_eV_per_atom_in_ranges_from_the_fermi_level": {"−1.5 to 0 eV": 0.91, "−0.3 to 0 eV": 0.69, "0 to 0.3 eV": 0.58, "0 to 1.5 eV": 0.71}, "shares_at_the_fermi_level_percent": {"Zr 4d": 43, "Hf 5d": 38, "Mn 3d": 10, "Sb 5p": 2, "the rest": 7}, "states_at_the_fermi_level_per_eV_per_atom_of_its_element": {"Hf 5d": 0.5, "Zr 4d": 0.56, "Mn 3d": 0.38, "Sb 5s": 0.004, "Sb 5p": 0.044}}, "structure": {"cell": {"a": 7.686, "c": 3.763}, "sites": [["Hf", "3f", 0.2396, 0, 0], ["Zr", "3g", 0.5997, 0, 0.5], ["Mn", "1b", 0, 0, 0.5], ["Sb", "2c", "1/3", "2/3", 0]], "relaxed_in": "r²SCAN", "starting_structure": "a calculated one from the Open Quantum Materials Database"}, "ground_state": {"method": "r²SCAN", "program": "our DFT code", "energy_above_hull_meV_per_atom": 0, "magnetic_order": "antiferromagnetic"}, "notes_on_the_results": {"notes": ["Within 1.5 eV of the Fermi level the density of states, per eV and atom and averaged over about 0.1 eV, is highest (1.24) at −0.70 eV. It stays above half of that from −2.12 to −0.12 eV, which reaches beyond those 1.5 eV. Within 1.5 eV of the Fermi level it is lowest (0.44) at the Fermi level."]}, "run_times": {"this_property": ["Our DFT code, r²SCAN single point with density of states (18 atoms, 150 k-points, 810-point k-mesh for the density of states, spin-polarised): 4.2 min on 16 vCPUs (AMD EPYC)."]}}